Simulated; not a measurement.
{"material": "amorphous SiO₂/largely crystalline HfO₂ with an oxide layer of 75% Ge and 25% Ce", "family": "dipole layers between amorphous silica and largely crystalline hafnia", "design": {"dopant": "Ge", "codopant": "Ce", "share": 25}, "added_cations_1e14_per_cm2": {"Ce": 1.81, "Ge": 5.44}, "method": "Learned potentials made this structure. NEP89 quenched the two films, and PET-MAD relaxed them, and then, with every mass set to 25 u, melted the middle of the stack at 5000 K, held it at 3200 K for 4.5 ps, cooled it to 1400 K in 9 ps and then to 100 K, and relaxed it. r²SCAN at 500 eV (PAW, Γ point, dipole correction) then relaxed it for up to 12 steps, towards 0.12 eV/Å. Atoms tagged 0 stayed where the potentials put them, and those tagged 2 moved as one body. The undoped stacks' and crystalline oxides' values were calculated beforehand in the DFT code, with the same PAW files. A threshold shift is the vacuum step of a blank, which is the same stack with a layer of HfO₂, less this stack's.", "check_against_measurements": "This method missed its check: for six elements, differences between mean shifts were 0.32 V off, where 0.25 was allowed and predicting no change gives 0.44. That supports a large change's direction, and not its size. The other quantities are unchecked. No measured shift was compared for Ce. No measured shift was compared for Ge.", "limits": "There is no silicon channel, gate metal or fixed charge, and the layer was put at the interface by hand. The potentials have no explicit long-range electrostatics. PET-MAD's energies favour large dipoles more than r²SCAN's do, so it probably exaggerates differences between layers. The slab's free faces can set its gap. The melt's height is fixed by an assumed volume for each oxide, which the added thickness mostly repeats.", "note": "This is one small glass. Its step scatters from glass to glass by 0.6 to 1.2 V, depending on the layer, so only the mean of many is a prediction. A state's shares are as the DFT code divides it among the atoms, and another division would give other shares.", "zero_of_the_shifts": "The blank only adds HfO₂ to HfO₂, which should shift nothing, yet its vacuum step lies 0.26 ± 0.05 V from that of the stack with no layer, for an unknown cause. So the zero of these shifts is unsure by about that much, and those from the blank were mostly more negative than the measured ones.", "threshold_shift_of_all_cells_V": {"mean": -0.281, "standard_error": 0.07, "cells": 121, "mean_from_the_stack_with_no_layer": -0.006}, "r2SCAN": {"vacuum_step_hafnia_less_silica_eV": -0.762, "slab_gap_eV": 1.552, "highest_filled_state_shares": {"O": 0.95, "Si": 0.0, "Hf": 0.05, "Ge": 0.0, "Ce": 0.0}, "lowest_empty_state_shares": {"O": 0.04, "Si": 0.0, "Hf": 0.0, "Ge": 0.0, "Ce": 0.96}, "threshold_shift_V": -0.652, "largest_force_left_eV_per_angstrom": 0.087, "dopants": {"Ce": {"effective_coordination_number": 4.86, "oxygen_bond_angstrom": 2.218, "share_of_its_oxygens_on_Si": 0.09, "share_of_its_oxygens_on_Hf": 0.91}, "Ge": {"effective_coordination_number": 4.1, "oxygen_bond_angstrom": 1.771, "share_of_its_oxygens_on_Si": 0.3, "share_of_its_oxygens_on_Hf": 0.65}}, "Si_O_Si_bridges": 43, "oxygens_on_one_Si": 10, "O_O_bonds": 0}, "structure_from_the_learned_potentials": {"cell_angstrom": [10.5, 10.5, 29.0], "elements": "O O O O O Si Si O Si Si Si O Si Si O O O Si O Si Si O O Si Si Si O O O O O Si O O O O O O O O Si O O O Si O O O O O O O O Si O O O Si Si O Si Si Si O Si O Si O O O O O Hf O O O Hf O Hf O O O O O O O Hf O O O Hf Hf O O O O Hf O O O O O O Hf Hf O Hf O Hf O O Hf O O Hf Hf O O Hf O Hf O Hf O Hf O Hf O O Hf O Hf O O Hf O O O O O O O Hf Hf Ge O O O O O O Ge O Ge O Ce O O O O O Ce O Ge O O Ge Ge", "tags": "101011000000111100101101001100010011001110100001010111001011010010110110211222221212112212212221212111111112222111222112211211122212121221211211111111111111111111111111", "positions_angstrom": [[9.589, 7.141, 10.654], [6.463, 9.793, 5.184], [7.693, 5.337, 11.957], [7.145, 3.904, 5.565], [6.016, 3.714, 13.192], [9.329, 0.687, 8.945], [5.062, 9.721, 6.022], [4.737, 3.018, 6.108], [2.286, 0.317, 6.102], [1.471, 7.931, 7.371], [6.609, 5.971, 8.457], [3.157, 4.156, 7.838], [10.028, 4.588, 14.025], [9.165, 5.68, 11.317], [1.106, 8.032, 8.981], [9.306, 3.139, 13.975], [5.326, 6.929, 8.083], [5.747, 4.28, 6.3], [4.828, 5.332, 11.618], [3.699, 2.698, 7.298], [0.053, 8.419, 10.175], [5.209, 2.403, 11.049], [3.79, 0.089, 5.466], [5.408, 2.263, 12.67], [8.681, 3.822, 6.133], [6.807, 9.943, 8.451], [9.77, 9.789, 9.681], [4.522, 7.67, 10.707], [4.597, 8.189, 5.912], [6.177, 4.528, 7.85], [0.676, 4.201, 8.477], [3.921, 2.056, 10.092], [8.748, 3.639, 7.753], [8.982, 10.395, 5.245], [10.159, 5.312, 12.554], [6.768, 6.448, 9.984], [1.889, 9.407, 6.813], [8.011, 6.479, 7.736], [9.826, 2.08, 9.644], [7.689, 0.734, 8.915], [2.214, 4.354, 9.133], [4.516, 2.015, 8.517], [3.958, 1.872, 13.286], [9.978, 0.842, 7.461], [9.97, 1.032, 5.845], [5.452, 10.163, 7.561], [8.366, 7.775, 5.422], [2.675, 3.131, 10.117], [2.732, 6.909, 7.118], [2.7, 6.801, 12.362], [0.962, 0.732, 5.238], [3.927, 7.533, 18.08], [3.183, 0.771, 10.856], [3.64, 6.364, 11.131], [9.45, 2.54, 5.486], [2.49, 1.681, 6.975], [6.921, 8.066, 12.024], [7.912, 9.303, 5.763], [6.14, 7.83, 10.629], [6.46, 9.117, 9.754], [9.066, 6.73, 6.477], [6.187, 5.185, 12.493], [4.341, 6.862, 6.773], [4.889, 5.607, 5.868], [7.001, 7.825, 13.64], [9.337, 5.275, 5.795], [9.756, 3.588, 9.014], [6.022, 8.935, 14.315], [0.046, 7.358, 6.807], [2.688, 5.692, 9.965], [9.242, 4.591, 10.143], [7.828, 9.237, 7.397], [9.603, 9.415, 22.276], [9.493, 5.934, 20.138], [6.286, 6.599, 16.834], [0.216, 0.665, 21.997], [6.935, 7.664, 23.367], [5.783, 2.415, 23.806], [4.344, 2.413, 22.287], [2.975, 9.406, 23.749], [0.291, 1.991, 16.102], [0.531, 5.915, 23.812], [8.414, 7.846, 14.376], [5.784, 5.918, 23.806], [9.29, 7.102, 17.876], [9.637, 4.341, 18.223], [6.935, 4.165, 23.372], [2.974, 5.91, 23.76], [0.972, 6.169, 16.797], [0.217, 4.163, 22.0], [9.6, 2.415, 22.279], [2.766, 7.589, 19.705], [2.938, 0.663, 21.801], [5.464, 4.163, 21.99], [2.975, 2.405, 23.765], [4.349, 5.164, 15.404], [9.602, 5.915, 22.275], [9.5, 2.502, 20.113], [0.532, 2.412, 23.816], [9.269, 5.479, 15.132], [4.109, 2.601, 20.203], [3.895, 9.413, 20.075], [1.652, 2.26, 19.701], [8.784, 1.981, 15.512], [8.022, 4.059, 19.593], [6.526, 4.139, 17.987], [8.221, 7.525, 19.642], [5.465, 7.661, 21.981], [4.346, 5.911, 22.286], [2.941, 7.651, 21.801], [8.222, 2.419, 23.744], [10.018, 7.412, 15.629], [3.915, 4.703, 17.978], [1.539, 5.846, 19.483], [1.683, 7.66, 23.386], [1.682, 4.16, 23.392], [8.191, 4.165, 21.787], [0.864, 7.667, 14.197], [2.643, 4.766, 16.333], [8.191, 0.669, 21.787], [6.932, 0.666, 23.37], [4.054, 5.902, 20.199], [3.156, 0.868, 19.64], [8.222, 9.416, 23.737], [2.8, 4.088, 19.598], [6.908, 2.735, 15.773], [8.456, 0.704, 19.601], [2.939, 4.153, 21.808], [0.532, 9.413, 23.813], [4.348, 9.411, 22.278], [8.999, 9.323, 20.173], [1.684, 0.661, 23.388], [2.351, 0.022, 17.934], [0.219, 7.666, 21.992], [6.388, 1.974, 17.689], [5.784, 9.415, 23.8], [8.223, 5.919, 23.739], [1.075, 8.44, 19.15], [8.193, 7.663, 21.785], [6.974, 5.774, 19.911], [5.67, 0.43, 16.105], [5.462, 0.665, 21.985], [0.173, 2.504, 18.272], [5.456, 6.025, 18.596], [0.812, 9.686, 17.95], [6.387, 1.073, 13.15], [2.925, 2.864, 15.694], [1.084, 4.228, 14.549], [6.362, 8.013, 19.039], [7.006, 2.276, 19.667], [8.581, 2.024, 17.593], [2.793, 0.738, 12.603], [4.705, 1.02, 18.348], [0.061, 5.901, 18.411], [7.09, 0.015, 18.314], [6.373, 4.933, 15.687], [1.643, 3.797, 17.846], [6.239, 6.32, 13.714], [0.869, 8.854, 11.504], [8.238, 0.231, 14.921], [0.126, 9.128, 16.483], [5.213, 9.387, 17.849], [2.872, 9.587, 13.178], [1.784, 8.218, 12.855], [10.294, 0.466, 18.622], [1.366, 1.443, 13.421], [6.518, 0.091, 14.626], [1.495, 2.465, 14.85]]}, "structure_after_r2SCAN": {"cell_angstrom": [10.5, 10.5, 29.0], "elements": "O O O O O Si Si O Si Si Si O Si Si O O O Si O Si Si O O Si Si Si O O O O O Si O O O O O O O O Si O O O Si O O O O O O O O Si O O O Si Si O Si Si Si O Si O Si O O O O O Hf O O O Hf O Hf O O O O O O O Hf O O O Hf Hf O O O O Hf O O O O O O Hf Hf O Hf O Hf O O Hf O O Hf Hf O O Hf O Hf O Hf O Hf O Hf O O Hf O Hf O O Hf O O O O O O O Hf Hf Ge O O O O O O Ge O Ge O Ce O O O O O Ce O Ge O O Ge Ge", "tags": "101011000000111100101101001100010011001110100001010111001011010010110110211222221212112212212221212111111112222111222112211211122212121221211211111111111111111111111111", "positions_angstrom": [[9.554, 7.162, 10.626], [6.463, 9.793, 5.184], [7.662, 5.32, 11.926], [7.145, 3.904, 5.565], [5.972, 3.678, 13.102], [9.321, 0.698, 8.945], [5.062, 9.721, 6.022], [4.737, 3.018, 6.108], [2.286, 0.317, 6.102], [1.471, 7.931, 7.371], [6.609, 5.971, 8.457], [3.157, 4.156, 7.838], [9.949, 4.529, 13.924], [9.126, 5.697, 11.275], [1.099, 8.044, 8.973], [9.204, 3.094, 13.829], [5.326, 6.929, 8.083], [5.747, 4.28, 6.3], [4.796, 5.292, 11.506], [3.699, 2.698, 7.298], [0.034, 8.428, 10.157], [5.184, 2.379, 10.987], [3.79, 0.089, 5.466], [5.364, 2.226, 12.601], [8.681, 3.822, 6.133], [6.807, 9.943, 8.451], [9.754, 9.797, 9.668], [4.494, 7.663, 10.656], [4.597, 8.189, 5.912], [6.177, 4.528, 7.85], [0.676, 4.201, 8.477], [3.887, 2.031, 10.064], [8.748, 3.639, 7.753], [8.982, 10.395, 5.245], [10.132, 5.306, 12.487], [6.764, 6.452, 9.976], [1.889, 9.407, 6.813], [8.011, 6.479, 7.736], [9.821, 2.09, 9.644], [7.68, 0.744, 8.901], [2.204, 4.343, 9.124], [4.516, 2.015, 8.517], [3.913, 1.844, 13.212], [9.978, 0.842, 7.461], [9.97, 1.032, 5.845], [5.452, 10.163, 7.561], [8.366, 7.775, 5.422], [2.652, 3.115, 10.101], [2.732, 6.909, 7.118], [2.696, 6.793, 12.324], [0.962, 0.732, 5.238], [3.784, 7.498, 17.892], [3.151, 0.735, 10.793], [3.616, 6.356, 11.084], [9.45, 2.54, 5.486], [2.49, 1.681, 6.975], [6.882, 8.071, 11.987], [7.912, 9.303, 5.763], [6.108, 7.831, 10.598], [6.453, 9.121, 9.744], [9.066, 6.73, 6.477], [6.136, 5.146, 12.406], [4.341, 6.862, 6.773], [4.889, 5.607, 5.868], [6.891, 7.78, 13.589], [9.337, 5.275, 5.795], [9.754, 3.593, 9.01], [5.894, 8.876, 14.251], [0.046, 7.358, 6.807], [2.652, 5.693, 9.933], [9.205, 4.618, 10.094], [7.828, 9.237, 7.397], [9.462, 9.387, 22.082], [9.357, 5.91, 19.944], [6.16, 6.592, 16.661], [0.074, 0.637, 21.802], [6.793, 7.637, 23.173], [5.642, 2.387, 23.612], [4.202, 2.385, 22.092], [2.834, 9.379, 23.554], [0.191, 1.923, 15.953], [0.39, 5.888, 23.618], [8.292, 7.774, 14.331], [5.642, 5.89, 23.612], [9.176, 7.073, 17.683], [9.508, 4.318, 18.039], [6.794, 4.138, 23.178], [2.832, 5.882, 23.566], [0.882, 6.14, 16.641], [0.075, 4.136, 21.805], [9.459, 2.388, 22.084], [2.627, 7.561, 19.522], [2.796, 0.636, 21.607], [5.322, 4.135, 21.796], [2.833, 2.378, 23.571], [4.297, 5.084, 15.25], [9.46, 5.888, 22.081], [9.366, 2.48, 19.922], [0.39, 2.385, 23.622], [9.18, 5.413, 15.025], [3.981, 2.573, 19.998], [3.745, 9.375, 19.876], [1.525, 2.234, 19.522], [8.681, 1.916, 15.357], [7.895, 4.036, 19.419], [6.399, 4.121, 17.802], [8.091, 7.507, 19.458], [5.323, 7.634, 21.786], [4.205, 5.883, 22.091], [2.8, 7.623, 21.606], [8.081, 2.391, 23.55], [9.932, 7.375, 15.527], [3.796, 4.67, 17.815], [1.406, 5.812, 19.322], [1.542, 7.633, 23.191], [1.54, 4.132, 23.198], [8.05, 4.137, 21.593], [0.806, 7.62, 14.111], [2.572, 4.728, 16.168], [8.05, 0.641, 21.593], [6.79, 0.638, 23.175], [3.925, 5.882, 20.009], [3.022, 0.841, 19.458], [8.081, 9.388, 23.542], [2.668, 4.057, 19.421], [6.821, 2.68, 15.599], [8.332, 0.672, 19.408], [2.797, 4.125, 21.614], [0.391, 9.385, 23.619], [4.207, 9.384, 22.084], [8.872, 9.294, 19.97], [1.542, 0.633, 23.193], [2.235, 0.0, 17.74], [0.078, 7.638, 21.797], [6.25, 1.939, 17.521], [5.642, 9.387, 23.605], [8.082, 5.891, 23.545], [0.941, 8.405, 18.946], [8.052, 7.635, 21.59], [6.85, 5.758, 19.718], [5.497, 0.437, 15.931], [5.32, 0.637, 21.79], [0.053, 2.486, 18.098], [5.324, 6.0, 18.416], [0.694, 9.673, 17.769], [6.323, 1.002, 13.022], [2.854, 2.798, 15.586], [1.001, 4.155, 14.432], [6.238, 7.997, 18.851], [6.881, 2.253, 19.473], [8.468, 1.992, 17.415], [2.756, 0.698, 12.536], [4.587, 0.954, 18.187], [-0.057, 5.868, 18.238], [6.962, -0.0, 18.116], [6.361, 4.898, 15.557], [1.513, 3.779, 17.663], [6.115, 6.293, 13.603], [0.859, 8.86, 11.476], [8.115, 0.151, 14.82], [-0.008, 9.134, 16.305], [5.073, 9.347, 17.659], [2.86, 9.559, 13.14], [1.765, 8.198, 12.818], [10.183, 0.444, 18.453], [1.312, 1.399, 13.303], [6.4, 0.04, 14.509], [1.422, 2.402, 14.748]]}, "run_times": ["melt and quench of 2 cells with the learned potential PET-MAD, 64 runs (168 atoms): 2,099 to 6,248 s each on 4 vCPUs (AMD EPYC, Intel Xeon).", "r²SCAN relaxation, 127 runs (168 atoms): 336 to 10,335 s each on 16 vCPUs (AMD EPYC, Intel Xeon).", "HSE06 single point, 4 runs (168 atoms): 605 to 1,280 s each on 16 vCPUs (AMD EPYC, Intel Xeon)."]}